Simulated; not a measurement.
{"formula": "MgAlO(PO4)", "space_group": "P2_1/c", "property": "lattice thermal conductivity", "of": {"temperature_K": 600}, "method": {"name": "the phonons' Boltzmann equation with three-phonon, four-phonon and isotope scattering, and wave-like tunnelling between branches, on forces from r²SCAN", "program": "The DFT code, phono3py 4.13 and FourPhonon 1.3, with our own scripts for the force constants", "known_error": "In our test of r²SCAN near 300 K on 44 crystals that are bonded in three dimensions, it lay typically 13% above single crystals' measured values and 50% above polycrystals', and one in ten was off by a factor of 2."}, "notes": ["The crystal is taken as perfectly ordered, and any mixing of its elements on one kind of site, as in a solid solution, would usually lower the conductivity, and greatly if their masses differ widely.", "The conductivity is a mean over directions, for the perfect lattice as it is at 0 K, whether or not that survives to this temperature.", "The force constants were fitted to the forces in 70 randomly displaced supercells, with Born charges found by perturbation theory with r²SCAN.", "The strongest bonds set the cubic forces' share, which says little of a loosely held atom.", "The carriers' medians are weighted by the heat that each mode carries, and that of the free path needn't be the product of the other two. These medians follow whichever modes still carry the heat, so more scattering can raise them.", "Branches are counted from the lowest at each wavevector.", "The phonons' mesh has 175 wavevectors, and a listed mode's share of the heat is that of all its equivalent wavevectors together. The modes nearest Γ also stand for the longer waves that the mesh misses, so their shares, and those of the lowest frequencies, depend on the mesh. The four-phonon rates are sampled at random, so the lifetime and share of a mode that is scattered mostly that way can be far off.", "Tunnelling between branches is in the conductivity, and is left out of the shares of the heat and of the medians.", "The grains' walls are taken to scatter every phonon. The values by axis within one grain have the bulk crystal's tunnelling.", "An element's sites are numbered in the order in which the structure lists them.", "Wavevectors q are in the reciprocal axes of the conventional cell.", "The remaining notes are on the crystal's structure and ground state.", "The gap in r²SCAN is typically 20 to 30% too narrow, by our tests."], "structure": {"cell": {"a": 7.125, "b": 10.326, "c": 5.262, "beta": 90.31}, "sites": [["Mg", "4e", 0.0204, 0.1426, 0.0928], ["Al", "4e", 0.3597, 0.1705, 0.6758], ["P", "4e", 0.2208, 0.5936, 0.913], ["O", "4e", 0.0896, 0.685, 0.0598], ["O", "4e", 0.1164, 0.5397, 0.6797], ["O", "4e", 0.2712, 0.2099, 0.9727], ["O", "4e", 0.2781, 0.0166, 0.5916], ["O", "4e", 0.3957, 0.6672, 0.828]], "relaxed_in": "r²SCAN", "starting_structure": "a calculated one from the Materials Project"}, "values": {"conductivity_W_per_m_K": 4.1, "conductivity_by_axis_W_per_m_K": {"a": 4.1, "b": 4.2, "c": 3.9}, "isotopically_pure_conductivity_W_per_m_K": 4.1, "conductivity_in_100_nm_grains_W_per_m_K": 3.2, "conductivity_by_axis_within_one_100_nm_grain_W_per_m_K": {"a": 3.3, "b": 3.2, "c": 3.1}, "frequency_below_which_heat_is_carried_in_100_nm_grains_cm-1": {"50%": 86, "90%": 304}, "percent_of_heat_by_the_lowest_three_branches_in_100_nm_grains": 63, "lattice_thermal_diffusivity_mm2_per_s": 1.4, "isochoric_heat_capacity_MJ_per_m3_K": 2.93, "heat_carriers": {"median_free_path_nm": 26, "median_speed_km_per_s": 3.8, "median_lifetime_ps": 5.6, "percent_of_heat_capacity_that_carries_half_the_heat": 0.54}, "frequency_below_which_heat_is_carried_cm-1": {"50%": 76, "90%": 255}, "percent_of_heat_by_frequency_cm-1": {"0 to 50": 27, "50 to 100": 43, "100 to 150": 12, "150 to 200": 5, "200 to 250": 3, "250 to 300": 3, "300 to 350": 2, "350 to 400": 1, "over 400": 5}, "percent_of_heat_by_branch": {"1": 29, "2": 27, "3": 16, "4": 3, "5": 2, "6": 2, "7 to 96": 22}, "modes_that_carry_the_most_heat": [{"branch": 1, "at": "q = (0, 1/5, 0)", "equivalent_wavevectors": 2, "frequency_cm-1": 26, "speed_km_per_s": 4.0, "lifetime_ps": 52, "percent_of_heat": 4.0}, {"branch": 2, "at": "q = (0, 0, 1/7)", "equivalent_wavevectors": 2, "frequency_cm-1": 42, "speed_km_per_s": 4.6, "lifetime_ps": 22, "percent_of_heat": 3.7}, {"branch": 1, "at": "q = (1/5, 1/5, 0)", "equivalent_wavevectors": 4, "frequency_cm-1": 42, "speed_km_per_s": 3.8, "lifetime_ps": 17, "percent_of_heat": 3.1}, {"branch": 2, "at": "q = (0, 1/5, 0)", "equivalent_wavevectors": 2, "frequency_cm-1": 33, "speed_km_per_s": 5.1, "lifetime_ps": 24, "percent_of_heat": 3.0}, {"branch": 3, "at": "q = (1/5, 0, 0)", "equivalent_wavevectors": 2, "frequency_cm-1": 80, "speed_km_per_s": 7.8, "lifetime_ps": 6.0, "percent_of_heat": 2.9}, {"branch": 1, "at": "q = (0, 1/5, 1/7)", "equivalent_wavevectors": 4, "frequency_cm-1": 42, "speed_km_per_s": 4.1, "lifetime_ps": 14, "percent_of_heat": 2.8}, {"branch": 2, "at": "q = (1/5, 0, 0)", "equivalent_wavevectors": 2, "frequency_cm-1": 42, "speed_km_per_s": 4.5, "lifetime_ps": 14, "percent_of_heat": 2.4}, {"branch": 2, "at": "q = (1/5, 1/5, 1/7)", "equivalent_wavevectors": 4, "frequency_cm-1": 66, "speed_km_per_s": 4.8, "lifetime_ps": 9.0, "percent_of_heat": 2.3}], "heat_capacity_weighted_anharmonic_linewidth_percent_of_frequency": 3.1, "cubic_forces_at_classical_thermal_displacements_percent_of_harmonic": 18, "four_phonon_percent_of_heat_carrying_phonons_scattering": 16, "tunnelling_percent_of_conductivity": 20}, "ground_state": {"method": "r²SCAN", "program": "dft", "energy_above_hull_meV_per_atom": 2, "magnetic_order": "none"}, "notes_on_the_results": {"notes": ["The conductivity would be 19% higher without four-phonon scattering, and unchanged in the relaxation-time approximation.", "Our own correction for the longest sound waves, which phono3py's mesh samples poorly, gives 14% of the conductivity.", "Tunnelling isn't calculated again for the mean values without four-phonon scattering, with one isotope of each element and in grains, but is held at 0.81 W/(m K).", "By the fitted force constants, the lowest optical mode at Γ is 103 cm⁻¹, with 62% of its kinetic energy on O (30% on O3 and 12% on O5) and 31% on Al; and the lowest mode of the waves that double the cell, at q = (0, 1/2, 0), is 63 cm⁻¹, with 49% of its kinetic energy on O (12% on O5 and 10% on O1), 18% on P, 17% on Al and 16% on Mg.", "A separate calculation of its harmonic spectrum, by frozen waves, found no imaginary mode at its own wavevectors."]}, "run_times": {"this_property": ["Drawing of randomly displaced supercells: 3 s on 4 vCPUs (AMD EPYC).", "r²SCAN single point, 74 runs: from 7 s (96 atoms, 3 k-points) to 36 s (160 atoms, 6 k-points) on 16 vCPUs, summing to 20 min.", "r²SCAN DFPT permittivity and Born charges with their ground state (32 atoms, 36 k-points, further k-points of its own for the field's response): 30 s on 16 vCPUs (AMD EPYC).", "phono3py and FourPhonon, phonon Boltzmann transport with three-phonon scattering and randomly sampled four-phonon processes, after a fit of force constants to given forces (32 atoms, 175 three-phonon q-points): 12 min on 16 vCPUs (Intel Xeon).", "Together these used 8.7 vCPU-hours."]}}